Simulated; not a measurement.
{"material": "amorphous SiO₂/largely crystalline HfO₂ with an oxide layer of 50% Al and 50% Tc", "family": "dipole layers between amorphous silica and largely crystalline hafnia", "design": {"dopant": "Tc", "codopant": "Al", "share": 50}, "added_cations_1e14_per_cm2": {"Al": 3.63, "Tc": 3.63}, "method": "Learned potentials made this structure. NEP89 quenched the two films, and PET-MAD relaxed them, and then, with every mass set to 25 u, melted the middle of the stack at 5000 K, held it at 3200 K for 4.5 ps, cooled it to 1400 K in 9 ps and then to 100 K, and relaxed it. r²SCAN at 500 eV (PAW, Γ point, dipole correction) then relaxed it for up to 12 steps, towards 0.12 eV/Å. Atoms tagged 0 stayed where the potentials put them, and those tagged 2 moved as one body. The undoped stacks' and crystalline oxides' values were calculated beforehand in the DFT code, with the same PAW files. A threshold shift is the vacuum step of a blank, which is the same stack with a layer of HfO₂, less this stack's. In trials with Tc alone, no chain of bonds joined the silica to the hafnia in 8 of 11 cells. The shift of such a cell is that of two separate faces with the oxide between them, and not of a bonded gate stack.", "check_against_measurements": "This method missed its check: for six elements, differences between mean shifts were 0.32 V off, where 0.25 was allowed and predicting no change gives 0.44. That supports a large change's direction, and not its size. The other quantities are unchecked. Measured with Al alone, in other stacks: +40 mV for each 10¹⁴/cm² (Suarez-Segovia et al., IEEE Electron Device Letters), and +0.12 V for 0.56 nm of its oxide (Zheng et al., IEEE Transactions on Electron Devices, 2022). No measured shift was compared for Tc.", "limits": "There is no silicon channel, gate metal or fixed charge, and the layer was put at the interface by hand. The potentials have no explicit long-range electrostatics. PET-MAD's energies favour large dipoles more than r²SCAN's do, so it probably exaggerates differences between layers. The slab's free faces can set its gap. The melt's height is fixed by an assumed volume for each oxide, which the added thickness mostly repeats.", "note": "This is one small glass. Its step scatters from glass to glass by 0.6 to 1.2 V, depending on the layer, so only the mean of many is a prediction. A state's shares are as the DFT code divides it among the atoms, and another division would give other shares.", "zero_of_the_shifts": "The blank only adds HfO₂ to HfO₂, which should shift nothing, yet its vacuum step lies 0.26 ± 0.05 V from that of the stack with no layer, for an unknown cause. So the zero of these shifts is unsure by about that much, and those from the blank were mostly more negative than the measured ones.", "r2SCAN": {"vacuum_step_hafnia_less_silica_eV": -1.563, "slab_gap_eV": 1.219, "highest_filled_state_shares": {"O": 0.96, "Si": 0.0, "Hf": 0.03, "Tc": 0.0, "Al": 0.0}, "lowest_empty_state_shares": {"O": 0.46, "Si": 0.0, "Hf": 0.03, "Tc": 0.51, "Al": 0.0}, "threshold_shift_V": 0.224, "largest_force_left_eV_per_angstrom": 0.186, "dopants": {"Al": {"effective_coordination_number": 3.78, "oxygen_bond_angstrom": 1.762, "share_of_its_oxygens_on_Si": 0.56, "share_of_its_oxygens_on_Hf": 0.38}, "Tc": {"effective_coordination_number": 4.04, "oxygen_bond_angstrom": 1.73, "share_of_its_oxygens_on_Si": 0.06, "share_of_its_oxygens_on_Hf": 0.47}}, "Si_O_Si_bridges": 42, "oxygens_on_one_Si": 12, "O_O_bonds": 0}, "structure_from_the_learned_potentials": {"cell_angstrom": [10.5, 10.5, 31.0], "elements": "O Si O O O O Si O O O Si O O O Si O O Si O Si O Si O O O Si O Si Si O Si Si O O O O Si O O O O O Si O O O O O Si Si Si Si O O O O O O O O Si O O Si Si Si O O Si O Si O Hf O O O Hf Hf Hf O O O Hf Hf O O O Hf Hf O O Hf O O O O Hf O O Hf Hf Hf O O O O O O Hf O Hf O O O O O Hf O Hf Hf O Hf O Hf O O O O O O Hf O Hf O O O O O Hf Hf O O O O O Tc Al O O O O O O O O Al O Tc O O O Al O O O O O Tc Tc Al O O", "tags": "1010111101100101101110101000101111011100001000010010101001000001011011002222222111221221121211111221122211222111212121212121212122112212121112111111111111111111111111111111", "positions_angstrom": [[3.685, 9.622, 14.818], [9.276, 6.598, 9.043], [1.542, 10.238, 10.76], [2.996, 5.014, 5.326], [9.052, 2.767, 10.35], [8.684, 8.801, 11.454], [0.017, 5.28, 12.899], [9.886, 0.272, 12.491], [1.563, 6.036, 7.056], [8.691, 6.342, 10.521], [0.826, 0.622, 11.916], [9.256, 2.443, 7.61], [2.486, 1.594, 9.05], [1.798, 0.584, 16.219], [8.118, 1.306, 7.499], [7.629, 0.73, 11.356], [4.342, 3.614, 11.961], [5.619, 5.34, 8.597], [3.692, 1.074, 11.359], [2.895, 0.414, 10.1], [5.917, 3.443, 16.227], [3.418, 9.474, 7.58], [5.346, 1.448, 13.355], [8.483, 7.932, 8.524], [7.545, 9.991, 13.598], [4.455, 5.193, 6.028], [5.246, 6.572, 5.666], [1.819, 4.564, 6.393], [5.68, 0.251, 17.43], [4.248, 5.209, 7.686], [4.096, 2.086, 12.606], [0.098, 3.262, 10.47], [2.957, 2.55, 13.669], [1.362, 5.032, 13.742], [0.328, 7.123, 8.989], [7.688, 6.93, 12.943], [8.39, 10.163, 12.272], [0.171, 4.545, 11.438], [0.644, 3.569, 8.897], [4.739, 2.2, 7.743], [10.146, 8.079, 6.615], [4.772, 8.794, 7.004], [8.842, 7.266, 11.866], [6.522, 4.073, 8.077], [7.016, 1.912, 6.465], [3.622, 9.763, 9.182], [6.17, 6.789, 8.124], [6.418, 2.894, 10.644], [5.922, 2.996, 6.986], [5.887, 7.631, 6.751], [7.654, 1.945, 10.336], [8.675, 8.676, 7.099], [1.724, 0.36, 13.271], [8.685, 10.321, 7.147], [0.892, 2.121, 11.315], [0.257, 4.085, 6.29], [2.465, 3.141, 6.914], [10.281, 6.862, 12.53], [2.119, 8.528, 7.433], [7.323, 1.287, 8.914], [10.026, 3.853, 7.743], [3.101, 0.407, 6.847], [5.366, 3.873, 5.726], [5.74, 4.152, 11.344], [0.922, 7.451, 7.496], [7.543, 5.462, 13.615], [6.679, 4.611, 12.548], [9.201, 5.213, 8.144], [5.44, 4.947, 15.882], [5.447, 5.277, 10.199], [3.167, 1.871, 7.594], [7.318, 8.254, 6.261], [9.715, 2.394, 24.145], [8.36, 9.398, 25.605], [3.11, 5.894, 25.615], [8.36, 5.894, 25.607], [9.728, 5.893, 24.138], [7.059, 4.141, 25.244], [9.728, 9.395, 24.136], [4.475, 4.221, 20.099], [5.224, 0.46, 20.627], [5.307, 5.703, 17.332], [1.813, 7.644, 25.245], [7.065, 7.644, 25.236], [5.57, 7.633, 20.691], [8.302, 0.658, 23.655], [5.91, 2.396, 25.673], [8.239, 0.642, 21.554], [3.386, 7.644, 21.371], [3.052, 4.136, 23.664], [9.651, 9.534, 22.025], [1.806, 0.646, 25.252], [6.722, 3.986, 19.054], [3.964, 9.396, 22.118], [7.234, 9.428, 21.063], [6.259, 1.61, 18.267], [7.731, 7.488, 21.539], [0.658, 2.394, 25.674], [5.581, 4.142, 23.86], [3.277, 0.752, 21.482], [5.585, 5.772, 19.329], [4.476, 5.894, 24.142], [0.332, 4.142, 23.862], [5.92, 5.899, 25.665], [6.339, 0.326, 15.984], [9.522, 2.399, 22.042], [3.064, 7.646, 23.661], [5.58, 0.648, 23.86], [4.464, 2.396, 24.152], [3.931, 5.858, 22.089], [0.025, 9.351, 20.182], [9.502, 5.806, 21.984], [5.921, 9.393, 25.666], [7.101, 2.361, 21.26], [5.591, 7.646, 23.848], [1.376, 7.67, 20.798], [7.059, 0.647, 25.244], [4.079, 0.412, 17.395], [4.475, 9.396, 24.144], [0.083, 5.945, 20.094], [3.102, 2.397, 25.633], [3.082, 4.037, 21.551], [8.303, 4.135, 23.656], [8.234, 4.085, 21.493], [0.669, 5.898, 25.669], [8.622, 2.929, 17.036], [3.109, 9.397, 25.616], [4.397, 2.459, 22.039], [0.332, 0.648, 23.861], [3.051, 0.658, 23.666], [2.387, 0.642, 18.396], [0.108, 2.692, 14.997], [1.807, 4.141, 25.251], [8.352, 2.396, 25.624], [1.835, 2.36, 21.727], [0.343, 7.645, 23.852], [1.006, 2.05, 18.509], [8.315, 7.646, 23.651], [5.449, 2.413, 20.023], [0.386, 2.465, 20.32], [9.512, 0.442, 16.024], [0.668, 9.392, 25.668], [1.48, 4.59, 20.501], [9.386, 9.078, 18.261], [4.061, 4.958, 15.018], [9.2, 2.03, 15.612], [6.929, 3.095, 17.561], [7.923, 2.041, 14.417], [7.141, 7.127, 18.728], [1.611, 0.116, 20.448], [3.619, 6.594, 19.444], [1.439, 9.208, 18.342], [1.159, 8.689, 15.051], [6.706, 5.56, 14.99], [9.094, 4.855, 13.672], [2.841, 4.22, 14.072], [9.564, 6.156, 18.072], [2.644, 7.782, 18.381], [9.551, 4.084, 19.981], [3.456, 1.831, 19.646], [3.612, 9.019, 19.55], [5.63, 9.335, 20.031], [6.139, 9.517, 18.356], [9.255, 7.598, 20.241], [8.215, 7.682, 16.242], [6.981, 5.639, 21.141], [3.37, 7.766, 16.898], [2.078, 10.072, 14.851], [8.579, 7.577, 17.859], [6.564, 0.727, 14.33], [9.552, 0.73, 20.052], [1.347, 6.594, 18.396]]}, "structure_after_r2SCAN": {"cell_angstrom": [10.5, 10.5, 31.0], "elements": "O Si O O O O Si O O O Si O O O Si O O Si O Si O Si O O O Si O Si Si O Si Si O O O O Si O O O O O Si O O O O O Si Si Si Si O O O O O O O O Si O O Si Si Si O O Si O Si O Hf O O O Hf Hf Hf O O O Hf Hf O O O Hf Hf O O Hf O O O O Hf O O Hf Hf Hf O O O O O O Hf O Hf O O O O O Hf O Hf Hf O Hf O Hf O O O O O O Hf O Hf O O O O O Hf Hf O O O O O Tc Al O O O O O O O O Al O Tc O O O Al O O O O O Tc Tc Al O O", "tags": "1010111101100101101110101000101111011100001000010010101001000001011011002222222111221221121211111221122211222111212121212121212122112212121112111111111111111111111111111111", "positions_angstrom": [[3.844, 9.416, 14.551], [9.276, 6.598, 9.043], [1.558, 10.238, 10.722], [2.996, 5.014, 5.326], [9.048, 2.77, 10.371], [8.84, 8.758, 11.42], [0.216, 5.252, 12.811], [9.936, 0.27, 12.503], [1.563, 6.036, 7.056], [8.725, 6.32, 10.526], [0.855, 0.616, 11.885], [9.256, 2.443, 7.61], [2.486, 1.594, 9.05], [1.82, 0.138, 16.041], [8.118, 1.306, 7.499], [7.701, 0.666, 11.314], [4.413, 3.651, 12.104], [5.619, 5.34, 8.597], [3.758, 1.082, 11.308], [2.912, 0.416, 10.083], [6.039, 3.265, 16.169], [3.418, 9.474, 7.58], [5.47, 1.377, 13.271], [8.483, 7.932, 8.524], [7.615, 9.872, 13.523], [4.455, 5.193, 6.028], [5.246, 6.572, 5.666], [1.819, 4.564, 6.393], [5.707, 0.028, 17.264], [4.248, 5.209, 7.686], [4.183, 2.005, 12.598], [0.107, 3.246, 10.448], [3.055, 2.433, 13.668], [1.618, 4.969, 13.539], [0.328, 7.123, 8.989], [7.888, 6.886, 12.994], [8.475, 10.105, 12.223], [0.258, 4.561, 11.335], [0.644, 3.569, 8.897], [4.739, 2.2, 7.743], [10.146, 8.079, 6.615], [4.772, 8.794, 7.004], [8.987, 7.23, 11.861], [6.522, 4.073, 8.077], [7.016, 1.912, 6.465], [3.622, 9.763, 9.182], [6.17, 6.789, 8.124], [6.39, 2.825, 10.694], [5.922, 2.996, 6.986], [5.887, 7.631, 6.751], [7.663, 1.922, 10.344], [8.675, 8.676, 7.099], [1.817, 0.297, 13.189], [8.685, 10.321, 7.147], [0.907, 2.119, 11.31], [0.257, 4.085, 6.29], [2.465, 3.141, 6.914], [10.449, 6.834, 12.464], [2.119, 8.528, 7.433], [7.323, 1.287, 8.914], [10.026, 3.853, 7.743], [3.101, 0.407, 6.847], [5.366, 3.873, 5.726], [5.807, 4.148, 11.367], [0.922, 7.451, 7.496], [7.761, 5.377, 13.573], [6.849, 4.611, 12.474], [9.201, 5.213, 8.144], [5.627, 4.776, 15.774], [5.455, 5.237, 10.204], [3.167, 1.871, 7.594], [7.318, 8.254, 6.261], [9.596, 2.117, 23.879], [8.241, 9.12, 25.34], [2.99, 5.616, 25.35], [8.241, 5.616, 25.341], [9.609, 5.615, 23.872], [6.939, 3.864, 24.978], [9.609, 9.118, 23.871], [4.373, 3.924, 19.835], [5.141, 0.154, 20.421], [5.45, 5.54, 17.219], [1.694, 7.366, 24.979], [6.946, 7.367, 24.971], [5.352, 7.375, 20.467], [8.182, 0.38, 23.389], [5.791, 2.118, 25.407], [8.146, 0.355, 21.304], [3.278, 7.368, 21.126], [2.933, 3.859, 23.398], [9.567, 9.258, 21.757], [1.686, 0.368, 24.986], [6.758, 3.73, 19.033], [3.829, 9.118, 21.866], [7.165, 9.112, 20.813], [6.263, 1.362, 18.152], [7.735, 7.18, 21.255], [0.538, 2.117, 25.409], [5.462, 3.864, 23.594], [3.173, 0.464, 21.248], [5.497, 5.519, 19.22], [4.356, 5.617, 23.877], [0.213, 3.864, 23.596], [5.801, 5.622, 25.399], [6.44, 0.176, 15.869], [9.424, 2.152, 21.756], [2.945, 7.369, 23.395], [5.46, 0.371, 23.595], [4.344, 2.118, 23.886], [3.814, 5.572, 21.815], [-0.056, 9.113, 19.904], [9.368, 5.548, 21.677], [5.802, 9.115, 25.401], [6.988, 2.051, 21.108], [5.471, 7.368, 23.583], [1.327, 7.367, 20.438], [6.939, 0.369, 24.978], [4.112, 0.18, 17.183], [4.356, 9.118, 23.879], [0.0, 5.662, 19.743], [2.982, 2.12, 25.367], [2.964, 3.763, 21.285], [8.183, 3.858, 23.39], [8.106, 3.803, 21.171], [0.549, 5.62, 25.403], [8.692, 2.583, 17.041], [2.99, 9.12, 25.351], [4.282, 2.191, 21.788], [0.212, 0.371, 23.596], [2.931, 0.38, 23.4], [2.385, 0.303, 18.165], [0.21, 2.531, 15.014], [1.688, 3.864, 24.986], [8.233, 2.118, 25.358], [1.727, 2.079, 21.437], [0.223, 7.367, 23.586], [0.969, 1.689, 18.263], [8.196, 7.369, 23.385], [5.357, 2.124, 19.853], [0.293, 2.208, 20.031], [9.616, 0.177, 15.825], [0.548, 9.114, 25.402], [1.384, 4.314, 20.211], [9.211, 8.936, 18.054], [4.316, 4.849, 14.834], [9.314, 1.796, 15.562], [7.003, 2.851, 17.514], [8.044, 1.917, 14.362], [7.118, 6.899, 18.894], [1.56, -0.208, 20.198], [3.503, 6.288, 19.178], [1.299, 8.885, 18.07], [1.347, 8.346, 14.588], [6.968, 5.341, 14.97], [9.31, 4.788, 13.594], [3.136, 4.165, 13.787], [9.372, 6.05, 17.703], [2.515, 7.472, 18.153], [9.463, 3.831, 19.669], [3.395, 1.524, 19.418], [3.507, 8.752, 19.233], [5.56, 9.05, 19.807], [6.143, 9.251, 18.153], [9.285, 7.343, 19.953], [7.707, 7.623, 16.218], [6.824, 5.386, 21.056], [3.296, 7.518, 16.693], [2.215, 9.772, 14.607], [8.344, 7.452, 17.737], [6.664, 0.623, 14.242], [9.466, 0.477, 19.806], [1.244, 6.249, 18.06]]}, "run_times": ["melt and quench of 2 cells with the learned potential PET-MAD, 64 runs (172 atoms): 3,551 to 6,414 s each on 4 vCPUs (AMD EPYC, Intel Xeon).", "r²SCAN relaxation, 128 runs (172 atoms): 168 to 1,793 s each on 16 vCPUs (AMD EPYC, Intel Xeon).", "HSE06 single point, 2 runs (172 atoms): 1,101 to 1,253 s each on 16 vCPUs (AMD EPYC, Intel Xeon)."]}